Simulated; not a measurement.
{"formula": "La5Ag", "space_group": "Cm", "property": "plasma frequency and Fermi velocity", "method": {"name": "r²SCAN", "program": "The DFT code and BoltzTraP2 26.3.1", "known_error": "In our tests on 28 metals, its plasma frequencies missed the measured ones by 13% in the median and were mostly too high, most of all in the magnets Fe and FeSn, at 1.7 and 2.6 times the measured."}, "notes": ["BoltzTraP2 interpolated the bands from 760 irreducible k-points. The sums over the Fermi surface are at 300 K, without spin–orbit coupling. The plasma frequency is Drude's, unscreened. All electrons are taken to have one mean free path λ, which isn't calculated. Correlations that make electrons heavier are left out.", "These are the figures of the magnetic order that is given, and can change much with that order.", "The remaining notes are on the crystal's structure and ground state.", "The crystal's structure is within 0.1 Å of space group C2/m.", "r²SCAN can give a metal moments that are too large, or that the real one lacks, and can choose the wrong order."], "structure": {"cell": {"a": 12.935, "b": 3.853, "c": 9.069, "beta": 111.83}, "sites": [["La", "2a", 0, 0, 0], ["La", "2a", 0.0297, 0, 0.4416], ["La", "2a", 0.3092, 0, 0.1655], ["La", "2a", 0.3408, 0, 0.6102], ["La", "2a", 0.6695, 0, 0.8032], ["Ag", "2a", 0.6712, 0, 0.3064]], "relaxed_in": "r²SCAN", "starting_structure": "a calculated one from the Alexandria database"}, "values": {"plasma_frequency_eV": 2.43, "rms_fermi_velocity_1e5_m_per_s": 2.61, "resistivity_times_mean_free_path_1e-16_ohm_m2": 23.6, "lowest_plasma_frequency_eV": 2.17, "highest_plasma_frequency_eV": 2.59, "resistivity_times_mean_free_path_along_best_axis_1e-16_ohm_m2": 21.1, "resistivity_times_mean_free_path_along_worst_axis_1e-16_ohm_m2": 28.6, "spin_polarisation_of_current_percent": 1}, "ground_state": {"method": "r²SCAN", "program": "dft", "energy_above_hull_meV_per_atom": 23, "magnetic_order": "ferrimagnetic"}, "notes_on_the_results": {"notes": ["The plasma frequency is 2.59 eV at 11° from [10−1], 2.50 along b and 2.17 at 10° from [101], with a root mean square of 2.43.", "The resistivity times λ is 21.1 × 10⁻¹⁶ Ω m² at 11° from [10−1], 22.4 along b and 28.6 at 10° from [101], with a harmonic mean of 23.6.", "The mean plasma frequency is 1.71 eV for the spin of the positive moments and 1.72 eV for the spin of the negative moments, which add in squares. In these sums the two spins have 0.58 and 0.58 states per eV and atom, with root-mean-square velocities of 2.59 and 2.62 × 10⁵ m/s. With one relaxation time, the current's spin polarisation is 1%, in favour of the spin of the negative moments.", "The remaining notes are on the crystal's structure and ground state.", "The crystal lies 23 meV per atom above another structure of this formula, one from Alexandria in space group P4/mmm."]}, "run_times": {"this_property": ["r²SCAN single point with band energies, 5 runs (6 atoms, 441 k-points, spin-polarised): from 68 s (bands at 111 k-points) to 2.6 min (bands at 760 k-points) on 16 vCPUs (AMD EPYC), summing to 8.2 min.", "BoltzTraP2, band interpolation and Boltzmann transport, 3 runs (6 atoms, 12 bands): from 4 s (111 irreducible k-points) to 6 s (760 irreducible k-points) on 4 vCPUs (Intel Xeon), summing to 14 s.", "Together these used 2.2 vCPU-hours."]}}